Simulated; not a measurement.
{"material": "amorphous SiO₂/largely crystalline HfO₂ with an oxide layer of 50% Dy and 50% Zr, at 3.6×10¹⁴ cations/cm²", "family": "thinner and thicker dipole layers between amorphous silica and largely crystalline hafnia", "design": {"dopant": "Dy", "codopant": "Zr", "share": 50, "cations": 4}, "added_cations_1e14_per_cm2": {"Dy": 1.81, "Zr": 1.81}, "method": "Learned potentials made this structure. NEP89 quenched the two films, and PET-MAD relaxed them, and then, with every mass set to 25 u, melted the middle of the stack at 5000 K, held it at 3200 K for 4.5 ps, cooled it to 1400 K in 9 ps and then to 100 K, and relaxed it. r²SCAN in our DFT code at 500 eV (PAW, Γ point, dipole correction) then relaxed it for up to 12 steps, towards 0.12 eV/Å. Atoms tagged 0 stayed where the potentials put them, and those tagged 2 moved as one body. The undoped stacks' and crystalline oxides' values were calculated beforehand in our DFT code, with the same PAW files. A threshold shift is the vacuum step of a blank, which is the same stack with a layer of HfO₂, less this stack's. The learned potential is poor for open 4f shells, so it melted Y in place of Dy, and only the DFT relaxation tells the two apart. There Dy is trivalent, with its 4f electrons held in the core, so their levels are left out of the gap. The blank's layer has as many cations as this one. What HSE06 adds to the blank is taken from a blank with eight. No cell was tested for whether bonds still join the silica to the hafnia.", "check_against_measurements": "At this dose the method failed its check. With La, Al and Y, mean shifts from the blank were 0.165 V off, where predicting no shift gives 0.166, though the three came out in the measured order. From the stack with no layer, which wasn't the check's zero, they were 0.05 V off. The measured values were interpolated or scaled from other doses, and the other elements and quantities are unchecked at this one. Measured with Dy alone, in other stacks: about −0.25 V from a 1 nm cap, of which an unknown share reached the interface (Van Elshocht et al., Journal of Vacuum Science and Technology B 27, 209, 2009). No measured shift was compared for Zr.", "limits": "There is no silicon channel, gate metal or fixed charge, and the layer was put at the interface by hand. The potentials have no explicit long-range electrostatics. PET-MAD's energies favour large dipoles more than r²SCAN's do, so it probably exaggerates differences between layers. The slab's free faces can set its gap. The melt's height is fixed by an assumed volume for each oxide, which the added thickness mostly repeats.", "note": "This is one small glass. Its step scatters from glass to glass by 0.6 to 1.2 V, depending on the layer, so only the mean of many is a prediction. A state's shares are as our DFT code divides it among the atoms, and another division would give other shares.", "caution": "Some of these results are doubtful; see the notes after them.", "zero_of_the_shifts": "The blank only adds HfO₂ to HfO₂, which should shift nothing, yet its vacuum step lies 0.21 ± 0.05 V from that of the stack with no layer, for an unknown cause. So the zero of these shifts is unsure by about that much, and those from the blank were mostly more negative than the measured ones. This layer's mean shift is negative from the blank and positive from the stack with no layer, so the calculation doesn't show which way it moves a threshold.", "threshold_shift_of_all_cells_V": {"mean": -0.064, "standard_error": 0.065, "cells": 128, "mean_from_the_stack_with_no_layer": 0.15}, "r2SCAN": {"vacuum_step_hafnia_less_silica_eV": -1.465, "slab_gap_eV": 3.717, "highest_filled_state_shares": {"Si": 0.0, "O": 0.95, "Hf": 0.05, "Dy": 0.0, "Zr": 0.0}, "lowest_empty_state_shares": {"Si": 0.0, "O": 0.38, "Hf": 0.62, "Dy": 0.0, "Zr": 0.0}, "threshold_shift_V": -0.704, "largest_force_left_eV_per_angstrom": 0.406, "dopants": {"Dy": {"effective_coordination_number": 5.67, "oxygen_bond_angstrom": 2.281, "share_of_its_oxygens_on_Si": 0.54, "share_of_its_oxygens_on_Hf": 0.69}, "Zr": {"effective_coordination_number": 5.41, "oxygen_bond_angstrom": 2.109, "share_of_its_oxygens_on_Si": 0.33, "share_of_its_oxygens_on_Hf": 0.67}}, "Si_O_Si_bridges": 42, "oxygens_on_one_Si": 11, "O_O_bonds": 0}, "structure_from_the_learned_potentials": {"cell_angstrom": [10.5, 10.5, 28.0], "elements": "Si Si O O Si O Si O Si Si O O O O O O Si O O Si O O Si O O O O O Si O O O O Si O O Si Si O O Si O Si Si O O Si Si O O O O O O Si O O O O O O O Si O O Si O Si Si O O Si O O O O O O Hf O Hf O O O Hf O O O O O O O Hf O O Hf O O O Hf O Hf Hf Hf Hf O Hf O Hf Hf O Hf O O O O O Hf O O Hf Hf O O Hf Hf O O O O O O O O O Hf Hf O O O Hf O Hf Hf Dy Zr O O O Dy O O O Zr O", "tags": "01010000111000011101111001001111111001100001110001010110001110011110111022211112211121111122122211112122122121122121211221212111121112221121111211111111111", "positions_angstrom": [[4.026, 0.804, 6.152], [9.54, 2.318, 11.604], [7.85, 9.579, 5.305], [7.616, 5.653, 9.921], [6.425, 9.243, 6.063], [7.815, 1.216, 8.519], [9.622, 6.257, 5.981], [5.628, 2.714, 8.799], [4.613, 8.149, 10.668], [2.16, 2.498, 10.942], [1.109, 5.938, 12.307], [0.784, 2.546, 5.46], [5.471, 4.987, 5.512], [0.204, 5.222, 5.28], [9.85, 6.064, 7.599], [5.717, 7.572, 9.606], [6.929, 2.084, 9.654], [1.767, 9.458, 9.006], [6.724, 6.075, 7.573], [6.297, 6.157, 9.142], [0.081, 4.93, 9.983], [3.233, 3.541, 10.197], [1.655, 6.822, 13.546], [9.876, 7.841, 5.634], [8.093, 5.905, 5.471], [7.238, 9.829, 12.052], [2.8, 4.302, 5.4], [1.184, 4.244, 7.473], [7.748, 4.837, 11.321], [9.391, 0.786, 11.128], [1.588, 6.554, 8.567], [2.039, 1.448, 9.748], [8.533, 1.831, 16.591], [4.458, 3.878, 9.135], [5.178, 5.146, 9.765], [3.598, 0.368, 7.685], [8.024, 10.09, 8.429], [10.482, 6.088, 11.166], [4.878, 7.75, 12.209], [4.524, 2.376, 5.995], [1.084, 0.961, 5.764], [5.212, 10.276, 5.679], [9.383, 9.387, 5.875], [8.715, 9.806, 11.413], [9.105, 5.562, 11.888], [6.168, 10.279, 18.522], [1.238, 4.073, 5.861], [2.177, 0.593, 8.474], [4.113, 4.438, 7.652], [4.896, 9.759, 10.548], [6.049, 7.687, 5.664], [3.114, 7.698, 10.285], [2.629, 0.649, 5.283], [8.382, 9.386, 9.849], [5.81, 10.482, 11.691], [6.734, 9.429, 7.665], [9.28, 9.691, 7.48], [1.032, 0.646, 7.351], [0.583, 2.822, 11.275], [2.865, 1.854, 12.236], [0.344, 7.544, 10.485], [10.432, 10.447, 5.182], [4.257, 4.004, 6.095], [9.571, 9.017, 12.539], [8.185, 3.137, 10.608], [1.69, 7.901, 9.518], [6.509, 4.657, 12.274], [0.467, 5.274, 8.493], [2.878, 1.694, 13.883], [5.171, 6.947, 14.651], [6.254, 1.39, 10.935], [6.55, 6.152, 5.978], [5.586, 9.969, 22.006], [8.052, 8.55, 20.663], [3.036, 10.093, 22.119], [0.784, 4.626, 16.696], [2.65, 5.838, 14.363], [0.358, 1.369, 20.131], [2.26, 3.164, 16.251], [0.059, 10.12, 22.162], [9.888, 1.546, 21.809], [8.115, 4.91, 16.993], [0.31, 8.334, 20.13], [3.262, 1.487, 16.736], [9.654, 4.884, 21.676], [2.955, 0.164, 14.518], [8.69, 6.75, 19.034], [6.263, 4.544, 15.286], [2.708, 3.316, 18.456], [0.392, 5.059, 20.008], [3.147, 6.75, 22.047], [8.076, 4.698, 20.492], [4.766, 1.276, 18.084], [0.651, 3.209, 21.956], [8.52, 6.576, 22.137], [6.807, 10.154, 20.436], [3.609, 10.032, 18.116], [5.011, 10.422, 13.078], [5.449, 5.213, 20.031], [1.978, 6.406, 16.359], [5.615, 1.494, 20.2], [4.526, 8.229, 17.876], [4.291, 8.432, 21.557], [1.98, 3.205, 20.43], [7.322, 10.196, 16.651], [2.803, 8.459, 20.143], [1.692, 10.156, 20.513], [5.527, 3.326, 18.002], [4.342, 1.246, 21.81], [9.968, 1.349, 18.169], [0.394, 6.955, 17.601], [9.713, 8.225, 21.714], [0.46, 6.636, 22.018], [5.458, 8.234, 19.849], [2.881, 4.997, 20.202], [8.689, 10.248, 18.322], [5.868, 1.936, 22.818], [4.174, 4.926, 18.351], [8.428, 8.242, 16.65], [8.738, 3.156, 22.518], [7.017, 6.524, 20.62], [9.764, 5.07, 18.092], [8.126, 1.066, 21.088], [1.436, 2.275, 14.455], [4.41, 5.133, 21.711], [9.394, 8.505, 14.517], [8.268, 10.216, 14.875], [2.969, 8.331, 16.193], [5.838, 8.766, 16.361], [3.567, 3.21, 21.881], [0.89, 10.048, 18.353], [5.518, 6.395, 17.61], [2.989, 6.684, 18.285], [5.639, 6.962, 21.994], [2.821, 1.341, 20.289], [1.774, 6.66, 20.449], [6.959, 3.271, 16.6], [6.017, 1.312, 16.488], [6.099, 4.489, 22.498], [3.42, 4.855, 16.464], [2.082, 10.261, 16.536], [0.315, 9.816, 15.534], [9.641, 8.353, 18.25], [6.928, 3.003, 21.578], [9.896, 1.335, 14.849], [4.202, 8.713, 13.911], [2.421, 8.193, 13.194], [9.177, 2.509, 13.124], [8.052, 7.075, 14.411], [4.796, 4.924, 13.777], [0.548, 7.133, 14.729], [0.751, 1.688, 16.753], [9.585, 3.183, 18.728], [6.783, 6.676, 15.85], [3.802, 2.917, 14.478]]}, "structure_after_r2SCAN": {"cell_angstrom": [10.5, 10.5, 28.0], "elements": "Si Si O O Si O Si O Si Si O O O O O O Si O O Si O O Si O O O O O Si O O O O Si O O Si Si O O Si O Si Si O O Si Si O O O O O O Si O O O O O O O Si O O Si O Si Si O O Si O O O O O O Hf O Hf O O O Hf O O O O O O O Hf O O Hf O O O Hf O Hf Hf Hf Hf O Hf O Hf Hf O Hf O O O O O Hf O O Hf Hf O O Hf Hf O O O O O O O O O Hf Hf O O O Hf O Hf Hf Dy Zr O O O Dy O O O Zr O", "tags": "01010000111000011101111001001111111001100001110001010110001110011110111022211112211121111122122211112122122121122121211221212111121112221121111211111111111", "positions_angstrom": [[4.026, 0.804, 6.152], [9.536, 2.442, 11.39], [7.85, 9.579, 5.305], [7.725, 5.82, 9.884], [6.425, 9.243, 6.063], [7.815, 1.216, 8.519], [9.622, 6.257, 5.981], [5.628, 2.714, 8.799], [4.634, 8.115, 10.648], [2.143, 2.673, 10.711], [1.194, 6.21, 12.344], [0.784, 2.546, 5.46], [5.471, 4.987, 5.512], [0.204, 5.222, 5.28], [9.85, 6.064, 7.599], [5.724, 7.598, 9.555], [6.933, 2.1, 9.633], [1.768, 9.484, 8.976], [6.724, 6.075, 7.573], [6.351, 6.2, 9.134], [0.155, 5.039, 10.021], [3.127, 3.726, 9.943], [1.809, 7.332, 13.338], [9.876, 7.841, 5.634], [8.093, 5.905, 5.471], [7.272, 9.857, 12.103], [2.8, 4.302, 5.4], [1.184, 4.244, 7.473], [7.871, 4.962, 11.245], [9.231, 0.931, 10.983], [1.581, 6.585, 8.516], [2.318, 1.381, 9.799], [9.037, 2.546, 16.298], [4.504, 3.92, 9.1], [5.306, 5.119, 9.767], [3.598, 0.368, 7.685], [8.024, 10.09, 8.429], [10.566, 6.224, 11.18], [4.88, 7.548, 12.151], [4.524, 2.376, 5.995], [1.084, 0.961, 5.764], [5.212, 10.276, 5.679], [9.383, 9.387, 5.875], [8.725, 9.929, 11.383], [9.197, 5.676, 11.88], [6.502, 10.936, 18.315], [1.238, 4.073, 5.861], [2.177, 0.593, 8.474], [4.113, 4.438, 7.652], [4.93, 9.724, 10.653], [6.049, 7.687, 5.664], [3.149, 7.702, 10.19], [2.629, 0.649, 5.283], [8.36, 9.406, 9.86], [5.85, 10.531, 11.724], [6.734, 9.429, 7.665], [9.28, 9.691, 7.48], [1.032, 0.646, 7.351], [0.536, 2.808, 10.846], [2.822, 2.455, 12.127], [0.372, 7.647, 10.441], [10.432, 10.447, 5.182], [4.257, 4.004, 6.095], [9.784, 9.335, 12.447], [8.186, 3.249, 10.493], [1.709, 7.931, 9.458], [6.654, 4.783, 12.202], [0.467, 5.274, 8.493], [2.761, 2.672, 13.715], [5.565, 7.446, 14.621], [6.284, 1.418, 10.936], [6.55, 6.152, 5.978], [6.112, 10.777, 21.772], [8.578, 9.358, 20.43], [3.562, 10.9, 21.886], [1.212, 5.419, 16.597], [3.053, 6.663, 14.162], [0.874, 2.249, 19.892], [2.619, 3.962, 16.118], [0.585, 10.928, 21.929], [10.414, 2.354, 21.576], [8.515, 5.72, 16.82], [0.814, 9.113, 19.881], [3.718, 2.271, 16.54], [10.181, 5.691, 21.443], [2.443, 1.203, 14.411], [9.211, 7.602, 18.808], [6.706, 5.124, 15.116], [3.114, 4.119, 18.238], [0.904, 5.829, 19.772], [3.673, 7.558, 21.813], [8.602, 5.506, 20.259], [5.207, 2.044, 17.841], [1.177, 4.017, 21.722], [9.047, 7.383, 21.904], [7.333, 10.962, 20.203], [4.008, 10.739, 17.805], [5.022, 10.543, 13.112], [5.974, 5.972, 19.804], [2.419, 7.172, 16.203], [6.142, 2.302, 19.967], [5.127, 9.051, 17.756], [4.817, 9.24, 21.324], [2.507, 4.013, 20.197], [7.75, 10.879, 16.417], [3.33, 9.267, 19.91], [2.218, 10.964, 20.279], [5.956, 4.07, 17.776], [4.869, 2.054, 21.577], [10.376, 2.142, 17.969], [0.904, 7.724, 17.446], [10.239, 9.033, 21.481], [0.987, 7.443, 21.785], [5.998, 8.964, 19.65], [3.407, 5.805, 19.969], [9.069, 11.053, 18.131], [6.394, 2.744, 22.584], [4.659, 5.709, 18.131], [8.786, 8.887, 16.488], [9.264, 3.963, 22.285], [7.543, 7.332, 20.386], [10.174, 5.905, 17.955], [8.652, 1.873, 20.855], [1.486, 3.519, 14.288], [4.936, 5.941, 21.478], [9.718, 9.034, 14.465], [8.718, 10.844, 14.668], [3.334, 9.073, 15.758], [6.302, 9.456, 16.172], [4.093, 4.018, 21.647], [1.348, 10.887, 18.271], [5.993, 7.154, 17.48], [3.492, 7.507, 18.05], [6.165, 7.77, 21.76], [3.347, 2.149, 20.055], [2.3, 7.468, 20.215], [7.481, 3.986, 16.439], [6.51, 2.036, 16.318], [6.625, 5.296, 22.264], [3.86, 5.612, 16.249], [2.459, 11.014, 16.396], [0.507, 10.241, 15.948], [10.245, 9.256, 17.89], [7.454, 3.811, 21.345], [10.383, 1.924, 14.662], [4.267, 8.799, 13.797], [2.466, 8.709, 12.821], [9.394, 2.776, 12.917], [8.426, 7.619, 14.246], [5.15, 5.516, 13.615], [0.847, 7.702, 14.614], [1.206, 2.379, 16.564], [9.884, 3.962, 18.469], [7.24, 7.279, 15.753], [3.933, 3.667, 14.247]]}, "notes_on_the_results": {"known_limit": "Where our DFT code holds a lanthanide's 4f shell in the core, it uses pslibrary's PAW files with an added f projector. That projector was set by agreement with VASP, so a repeat in VASP isn't wholly independent. "}, "run_times": ["melt and quench of 2 cells with the learned potential PET-MAD, 64 runs (155 atoms): 1,913 to 5,503 s each on 4 vCPUs (AMD EPYC, Intel Xeon).", "r²SCAN relaxation in our DFT code, 128 runs (155 atoms): 96 to 713 s each on 16 vCPUs (AMD EPYC, Intel Xeon).", "HSE06 single point in our DFT code, 4 runs (155 atoms): 552 to 812 s each on 16 vCPUs (AMD EPYC)."]}